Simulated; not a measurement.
{"title": "Electromigration: the electrons' wind on Si as it jumps into a vacancy of IrSi", "method": "Plane-wave PAW DFT, at 570 eV with a Fermi–Dirac smearing of 0.1 eV and no spin–orbit coupling, in a cell of 128 sites at the cold lattice. r²SCAN relaxed this named jump's ends, from shaken starts, and its path, by a nudged elastic band of five images that also tried three routes to the side, and searched its start and top for lower electronic states. Other routes through the crystal weren't searched here. On a spline through that band, and with no further relaxation, 19 images gave self-consistent Hamiltonians on 4×4×4 k-points, which the program projected on s, p and d orbitals on 2×2×2. The highest energy is that of a parabola through the top three. The wind is from our own script, and not from that program. It sets each Hamiltonian into the infinite crystal, solves for the scattered waves at the Fermi level (broadened by 0.06 eV) to all orders, fills them as a current would with one relaxation time for all, and sums their work on the atom and its yielding neighbours. Between images it interpolates the Hamiltonians by a cubic, and takes more points of that wherever the force peaks. PBEsol, RPBE and LAK take the same path, scaled to each one's own volume of the crystal, and start from the same spin state. This is a jump in the bulk, whereas atoms in a thin line mostly move along its boundaries and faces. LAK's energies aren't given.", "our tests": "From cells of 64 sites to ones of 108 or 125, r²SCAN's K changed by 1 to 11% for the own atoms of Al, Cu and Mo, by 9 µΩ·cm (over half of a value near zero) for Rh's, and by 40% for Ni in NiAl. From about 100 sites to twice as many, it changed by 7% for that jump and by 4% for one of Al in CuAl2. Twice as many images changed it by 2% or less for Mn in Cu and Nb in Al3Nb, by 3 and 12 µΩ·cm (17% and nearly all, of values near zero) for Ir in IrAl and Rh in RhSi, and by 6 to 48% for Co in Cu, Rh, Ir, W and Co2Si, whose electronic state seems to switch on the way. A band of 11 images changed it by at most 5% in five crooked jumps, and twice the broadening raised Mo's by 11%. On unrelaxed jumps in PBEsol, a rough second route through the program's own linear response gave the force at the top within about 15% in Cu and Al and 35% in Mo. The single relaxation time is untested, and matters most where electrons and holes nearly cancel.", "lab check": "This method missed its lab check. Against 14 firmly measured effective charges times resistivities, nearly all in noble or simple metals, the main method had the wrong sign in 1 (sodium, whose cold cell distorted), and erred by a factor of 1.7 on average, with a wrong sign counted as tenfold. Against 14 less certain ones it had the wrong sign in 4, and the factor was 3.3. In transition metals its sign was wrong in 3 of 4. Most measurements include the direct force, and laboratories differ severalfold. We found none for Ru, Mo, Rh, Ir, W or a compound.", "host": {"formula": "IrSi", "structure": "MnP type", "space group": "Pnma (62)", "a, b and c in r²SCAN, Å": [5.538, 3.266, 6.258]}, "jump": {"sites": "from the Si site to another", "length, Å": 3.27, "in units of a, b and c": [0.0, -1.0, 0.0], "its path, in r²SCAN": "With its copies this jump leads only along chains. The path bends 0.6 Å off the straight line. It passes through a well 0.2 eV deep, and so is really more than one hop."}, "result": {"about": "K is the current's work over the whole jump, divided by the jump's length, the charge e and the current density. It's negative where the atom is pushed along the electrons' flow, towards the anode, and K over the metal's resistivity is the wind's part of this jump's effective charge Z*. The field's direct force isn't in it. An element's measured Z* combines all the jumps that carry it through the crystal, and a solute's also has the flow of vacancies around it.", "the wind's coefficient K, in µΩ·cm, for a current along the jump": {"r²SCAN": 483, "PBEsol": 467, "RPBE": 474, "LAK": 487}, "K with the Fermi level 0.05 eV lower and higher, in r²SCAN": [490, 453], "direction": "As calculated, with the current along the jump, the wind pushes it against the electrons' flow in each method, and their range is 4% of their mean. K's real sign may be the opposite, since this method often had the wrong sign against the few, uncertain measurements in transition metals. This record's doubts may reach the sign too.", "the size of its mean force at 10 MA/cm², in r²SCAN, eV/µm": 0.48, "the highest energy over the start, with no current, eV": {"r²SCAN": 1.4, "PBEsol": 1.38, "RPBE": 1.26}, "rates": {"about": "The common logarithm of (kT/h) exp(−E/kT), per second, for this jump once the vacancy is there, with the highest energy as E. The prefactor is assumed, so it may be a power of ten or two off. In our tests, larger cells changed such barriers by up to 7%, or by up to about 2.5 powers of ten at 105 °C.", "105 °C": {"r²SCAN": -5.8, "PBEsol": -5.5, "RPBE": -3.9}, "400 °C": {"r²SCAN": 2.7, "PBEsol": 2.8, "RPBE": 3.7}}}, "along the path, in r²SCAN": {"the atom's progress along the jump at each image, Å": [0.22, 0.19, 0.23, 0.4, 0.71, 1.03, 1.29, 1.48, 1.61, 1.73, 1.88, 2.1, 2.39, 2.69, 2.95, 3.11, 3.15, 3.12, 3.04], "energy at each image, eV": [0.0, 0.06, 0.1, 0.33, 1.0, 1.37, 1.28, 1.17, 1.15, 1.17, 1.22, 1.35, 1.29, 0.67, 0.09, 0.05, 0.13, 0.08, 0.0], "K in each stretch between images, µΩ·cm (none where the atom advances under 0.08 Å, though the work there counts in the whole)": [null, null, 665, 272, 231, 433, 636, 530, 1, -48, 263, 442, 575, 661, 688, null, null, null], "its nearest atoms in r²SCAN, Å": {"at the start": ["1 Ir at 2.39", "1 Ir at 2.41", "1 Ir at 2.42", "1 Ir at 2.46", "1 Ir at 2.48", "1 Ir at 2.57", "1 Si at 2.62", "1 Si at 2.73"], "at the top": ["1 Ir at 2.32", "1 Ir at 2.33", "1 Ir at 2.36", "1 Ir at 2.37", "1 Si at 2.38"]}, "the whole defect's resistivity, µΩ·cm per at.%": {"by our script, with Ziman's formula, along the jump": {"at the start": 53.6, "at the middle image": 45.4}}}, "doubts": ["Some of these results are doubtful; see the notes after them."], "series": ["The electrons' wind on the host atoms in conductors for wiring"], "structures, in r²SCAN": {"crystal": {"primitive vectors, Å": [[0.0, -3.2657, 0.0], [-5.5375, 0.0, 0.0], [0.0, 0.0, -6.2583]], "atoms, Å": ["Si -4.5337 -2.4493 -2.7296", "Si -1.0038 -0.8164 -3.5287", "Si -1.765 -2.4493 -0.3996", "Si -3.7726 -0.8164 -5.8587", "Ir -5.5312 -2.4493 -4.9746", "Ir -0.0064 -0.8164 -1.2837", "Ir -2.7624 -2.4493 -4.4129", "Ir -2.7751 -0.8164 -1.8454"], "supercell, in primitive vectors": [[-2, 2, 0], [-2, -2, 0], [-2, 0, 2]]}, "the jump's two sites, Å": [[-4.5337, -2.4493, -2.7296], [-4.5337, -5.715, -2.7296]], "the atom and its nearest at the start, from its first site": ["Si 0.001 -0.217 -0.026", "Ir -0.977 1.462 1.365", "Ir -1.037 -1.767 1.507", "Ir 1.786 -0.284 -1.661", "Ir -0.998 -0.278 -2.279", "Ir 1.774 -1.64 0.965", "Ir 1.764 1.456 0.81", "Si -1.967 -1.811 -0.711", "Si -1.923 1.51 -0.891", "Si -0.016 3.249 0.06", "Si 0.747 1.487 -3.021", "Si 0.795 -1.669 3.153", "Si -2.703 -0.127 2.334", "Si 0.709 -1.758 -3.198", "Si 0.783 1.574 3.034", "Si 2.875 -0.048 2.309", "Si 3.568 -1.746 -0.692", "Ir 1.824 -3.282 -1.708", "Ir -1.038 -3.305 -2.33", "Si 3.525 1.569 -0.871", "Ir -3.747 -0.142 -1.729"], "the atom and its nearest at the top, from its first site": ["Si 0.074 -1.054 -0.452", "Ir 1.799 -1.645 0.976", "Ir -1.068 -1.616 1.503", "Ir 1.824 -0.151 -1.747", "Ir -1.016 -0.15 -2.356", "Si -2.201 -1.681 -0.749", "Ir 1.777 -3.102 -1.704", "Ir -1.038 -3.137 -2.251", "Si 0.738 -1.655 -3.29", "Si -1.945 1.469 -0.783", "Ir -1.047 1.428 1.453", "Ir 1.759 1.521 0.855", "Si 3.599 -1.691 -0.73", "Si 0.766 -1.616 3.138", "Si 0.757 1.512 -3.149", "Si 2.83 -0.025 2.345", "Si -2.755 -0.064 2.406", "Si -0.001 3.105 0.028", "Si -1.959 -4.709 -0.669", "Ir -3.793 -0.027 -1.722", "Ir -3.876 -1.609 0.928"]}, "notes_on_the_results": {"doubts": ["Even the cell's outer half moves by 0.11 Å (rms), so the strain fills the cell. The host may have distorted as a whole, and then neither K nor the energies are a lone jump's."]}, "run_times": ["r²SCAN relaxation of the perfect crystal (8 atoms): 26 s on 8 vCPUs (AMD EPYC).", "r²SCAN relaxations and nudged elastic band in the DFT code (127 atoms): 11,044 s on 16 vCPUs (AMD EPYC).", "r²SCAN single points along a jump, with their models in local orbitals, in the DFT code (127 atoms): 24,539 s on 32 vCPUs (Intel Xeon).", "PBEsol stresses of the perfect crystal, for its volume, in the DFT code (8 atoms): 37 s on 8 vCPUs (AMD EPYC).", "PBEsol single points along a jump, with their models in local orbitals, in the DFT code (127 atoms): 8,481 s on 32 vCPUs (Intel Xeon).", "RPBE stresses of the perfect crystal, for its volume, in the DFT code (8 atoms): 37 s on 8 vCPUs (AMD EPYC).", "RPBE single points along a jump, with their models in local orbitals, in the DFT code (127 atoms): 6,983 s on 32 vCPUs (Intel Xeon).", "LAK stresses of the perfect crystal, for its volume, in the DFT code (8 atoms): 60 s on 8 vCPUs (AMD EPYC).", "LAK single points along a jump, with their models in local orbitals, in the DFT code (127 atoms): 13,768 s on 32 vCPUs (Intel Xeon).", "r²SCAN residual resistivity in the DFT code (127 atoms): 678 s on 16 vCPUs (AMD EPYC)."]}